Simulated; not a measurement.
{"formula": "Ga2Mo3O12", "space_group": "Pbcn", "property": "refractive index and optical absorption", "method": {"name": "r²SCAN by independent particles, moved to HSE06's gap, without excitons, local fields, phonons or spin–orbit coupling", "program": "dft", "known_error": "In our tests on 54 crystals with direct gaps over 1.2 eV, it missed the refractive index measured below the gap by 3% on average, while Abbe numbers were about a quarter too high, and absorption near the edge was often only half the measured."}, "notes": ["The onsets share the error of HSE06's gap. In our tests on 35 oxides of early transition metals to which it gave over 4 eV, HSE06's gap was always wider than the measured one, mostly an edge of absorption, by 1.0 eV on average.", "Coordinates of k are in the reciprocal axes of the conventional cell.", "The remaining notes are on the crystal's structure and ground state.", "In a wide-gap oxide of Ti, V, Nb, Ta, Mo or W, the gap in r²SCAN is typically 0 to 15% below the measured edge of absorption, by our tests."], "values": {"refractive_index_at_long_wavelengths": 1.89, "electronic_permittivity": 3.58, "refractive_index_at_589_nm": 1.94, "refractive_index_at_589_nm_by_polarisation": {"along a": 1.93, "along b": 1.94, "along c": 1.94}, "birefringence_at_long_wavelengths": 0.008, "birefringence_at_589_nm": 0.009, "abbe_number": 29, "onset_of_direct_absorption_at_1_per_μm_eV": 5.38, "onset_above_band_gap_eV": 0.1, "onset_of_direct_absorption_at_10_per_μm_eV": 5.54, "direct_absorption_at_589_nm_per_μm": 0, "efficiency_of_an_ideal_solar_cell_0.5_μm_thick_by_direct_absorption_percent": 0.0}, "structure": {"cell": {"a": 12.714, "b": 9.2, "c": 9.273}, "sites": [["Ga", "8d", 0.1199, 0.2505, 0.0369], ["Mo", "4c", 0, 0.5231, 0.25], ["Mo", "8d", 0.1457, 0.0992, 0.3781], ["O", "8d", 0.0227, 0.1757, 0.4188], ["O", "8d", 0.0585, 0.3688, 0.884], ["O", "8d", 0.0976, 0.411, 0.1732], ["O", "8d", 0.1403, 0.0907, 0.903], ["O", "8d", 0.1755, 0.133, 0.1953], ["O", "8d", 0.2415, 0.1758, 0.4921]], "relaxed_in": "r²SCAN", "starting_structure": "a guess, made by putting other elements into another crystal's structure, and relaxing or resizing it with learned potentials"}, "ground_state": {"method": "r²SCAN", "program": "dft", "energy_above_hull_meV_per_atom": 0, "magnetic_order": "none"}, "notes_on_the_results": {"notes": ["Every transition is moved up by 1.07 eV, which makes the least direct gap 5.35 eV, as in HSE06. The band gap in HSE06 is 5.28 eV, and without phonons nothing is absorbed between the two.", "The transition across r²SCAN's least direct gap, at a point near k = (0, 0.25, 0), is weak: its Kane energy 2|p|²/m is 0.07 eV, as a mean over polarisations (0.00 along a, 0.00 along b and 0.20 along c). That is summed over the 2 transitions within about 0.03 eV of the lowest. The first transition at that point whose mean Kane energy is 1 eV or more lies 0.36 eV higher.", "The polarisations' onsets lie close together: their spread, from where one reaches 1 per μm to where all do, is 0.05 eV.", "Up to 12 eV, the mean ε₂, smoothed, has peaks of 6.4 at 6.1 eV, 5.9 at 8.3 eV and 3.3 at 10.0 eV."]}, "run_times": {"this_property": ["HSE06 single point with band energies (68 atoms, 4 k-points, bands at 5 k-points): 50 s on 32 vCPUs (AMD EPYC).", "r²SCAN single point with independent-particle optics, 2 runs (68 atoms, 3×3×3 k-mesh): 61 s (1 k-point for the optics, 183 empty bands) and 24 min (281 empty bands) on 16 vCPUs (AMD EPYC).", "Together these used 7.2 vCPU-hours."]}}